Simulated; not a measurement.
{"formula": "CdAlRhO4", "space_group": "P4_122", "property": "electric field gradients and quadrupole couplings", "method": {"name": "r²SCAN", "program": "dft", "known_error": "In our tests on 74 crystals, 83 quadrupole couplings of various elements lay typically 10% from the measured ones, and within 25% four times in five, though small ones can be far off."}, "notes": ["The gradients are for atoms at rest. Vzz is the tensor's principal value of largest size. A coupling is the size of eQVzz/h, for the isotope's tabulated quadrupole moment Q (Stone, IAEA, INDC(NDS)-0833, 2021). A site's number counts its element's sites in the structure's order.", "The remaining notes are on the crystal's structure and ground state.", "The gap of an oxide of Zn, Cd, In or tetravalent Sn in r²SCAN is often half the real one."], "structure": {"cell": {"a": 6.059, "c": 8.548}, "sites": [["Cd", "4c", 0.2623, 0.2623, 0.375], ["Al", "4a", 0, 0.2315, 0], ["Rh", "4b", 0.5, 0.2311, 0], ["O", "8d", 0.0202, 0.2322, 0.775], ["O", "8d", 0.2341, 0.4427, 0.9871]], "relaxed_in": "r²SCAN", "starting_structure": "a calculated one from the Open Quantum Materials Database"}, "values": {"sites": {"Cd": {"Vzz_1e21_V_per_m2": 1.55, "asymmetry": 0.64}, "Al": {"Vzz_1e21_V_per_m2": -1.25, "asymmetry": 0.23, "Vzz_axis": "at 48° to its shortest bond (to O)", "isotope": "27Al", "quadrupole_coupling_size_MHz": 4.43, "highest_NQR_line_MHz": 1.32}, "Rh": {"Vzz_1e21_V_per_m2": 1.84, "asymmetry": 0.48}, "O1": {"Vzz_1e21_V_per_m2": 4.75, "asymmetry": 0.31, "isotope": "17O", "quadrupole_coupling_size_MHz": 2.94, "highest_NQR_line_MHz": 0.866}, "O2": {"Vzz_1e21_V_per_m2": -4.23, "asymmetry": 0.64, "isotope": "17O", "quadrupole_coupling_size_MHz": 2.62, "highest_NQR_line_MHz": 0.735}}}, "ground_state": {"method": "r²SCAN", "program": "dft", "energy_above_hull_meV_per_atom": 0, "magnetic_order": "none"}, "notes_on_the_results": {"notes": ["By Löwdin's projections, Al's p orbital along the axis of Vzz holds 0.45 electrons, and the two across it 0.43 each on average. These counts move charge from anions to cations, so they compare only between sites with like neighbours, and to about 0.03 electron. In our tests an imbalance of under 0.2 electron followed the gradient poorly."]}, "run_times": {"this_property": ["r²SCAN single point with electric field gradients (28 atoms, 108 k-points): 22 s on 4 vCPUs (Intel Xeon).", "r²SCAN single point (28 atoms, 108 k-points): 33 s on 4 vCPUs (Intel Xeon).", "Together these used 3.7 vCPU-minutes."]}}